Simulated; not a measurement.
{"formula": "La2Ir3Ge5", "space_group": "Ibam", "property": "surface energy and work function", "of": {"face": "(0 2 1)", "termination": "La2Ir3Ge5, with La2Ir3Ge5 at 2.15 Å beneath it as cut"}, "method": {"name": "r²SCAN on a slab", "program": "dft", "known_error": "In our r²SCAN tests, work functions were 0.2 eV too low on average and up to 0.7 (37 faces of 16 crystals), and five elements' mean surface energies within 21% of measurement; compounds' are untested."}, "notes": ["The surface stress is rough: in our test on one face of a metal, it went from 0.8 to 1.9 N/m with the mesh and the thickness.", "The cut breaks 15.9 La–Ge (3.05 to 3.37 Å), 11.3 La–Ir (3.20 to 3.54 Å), 9.1 Ir–Ge (2.48 to 2.75 Å), 2.3 Ge–Ge (2.69 Å) and 1.1 Ir–Ir (3.06 Å) bonds per nm², for the two new faces together.", "The slab is bare and stoichiometric. A learned potential (PET-OMat) chose its cut and starting positions, from which r²SCAN relaxed it. A reconstruction may have been missed, and no other thickness was tried.", "The values leave out spin–orbit coupling."], "structure": {"cell": {"a": 10.264, "b": 12.06, "c": 6.123}, "sites": [["La", "8j", 0.2306, 0.3685, 0], ["Ir", "4a", 0, 0, 0.25], ["Ir", "8j", 0.111, 0.6403, 0], ["Ge", "4b", 0.5, 0, 0.25], ["Ge", "8g", 0, 0.2278, 0.25], ["Ge", "8j", 0.1561, 0.1019, 0]], "relaxed_in": "r²SCAN", "starting_structure": "a calculated one from the Materials Project", "slab": {"atoms": 100, "thickness_A": 10.7, "surface_cell": {"a": 10.26, "b": 17.19, "gamma": 90.0}}}, "values": {"surface_energy_J_per_m2": 1.28, "work_function_eV": 3.98, "tensile_surface_stress_averaged_over_directions_N_per_m": 2.3, "outer_atoms_move_out_from_slab_middle_A": {"Ge": {"least": 0.04, "greatest": 0.33}, "Ir": {"least": -0.43, "greatest": -0.1}, "La": -0.08}}, "ground_state": {"method": "r²SCAN", "program": "dft", "energy_above_hull_meV_per_atom": 0, "magnetic_order": "none"}, "run_times": {"this_property": ["The learned potential PET-OMat, first guess at the structure, which DFT may not use (20 atoms): 12 s on 4 vCPUs (AMD EPYC).", "The learned potential PET-OMat, screening and relaxations of candidate slabs, 3 runs (at most 112 atoms): from 92 s (1 face) to 4.0 min (13 faces) on 16 vCPUs, summing to 7.2 min.", "r²SCAN relaxation in a fixed cell (40 atoms, 24 k-points, cell with vacuum, 5 steps): 5 s on one H100 GPU.", "r²SCAN relaxation in a fixed cell, 3 runs (cell with vacuum): from 70 s (40 atoms, 36 k-points, 7 steps) to 6.0 min (100 atoms, 12 k-points, 8 steps) on 16 vCPUs, summing to 13 min.", "r²SCAN single point, 8 runs: from 55 s (40 atoms, 54 k-points, cell with vacuum) to 11 min (80 atoms, 35 k-points, cell with vacuum) on 16 vCPUs, summing to 31 min.", "Together these used 14 vCPU-hours and 5 s of an H100.", "These runs were for 4 cuts of its faces together."]}}